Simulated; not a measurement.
{"formula": "Ti6Ir2In", "space_group": "C2/m", "property": "electric field gradients and quadrupole couplings", "method": {"name": "r²SCAN", "program": "our DFT code", "known_error": "These runs use's own PAW data, which differ from the ground state's."}, "notes": ["The gradients are for atoms at rest. Vzz is the tensor's principal value of largest size. A coupling is the size of eQVzz/h, for the isotope's tabulated quadrupole moment Q (Stone, IAEA, INDC(NDS)-0833, 2021). A site's number counts its element's sites in the structure's order.", "Spin–orbit coupling is left out, which can move the gradients at and beside Ir and In. In our tests it moved some heavy elements' by next to nothing, and Bi's in Bi₂Se₃ by over half."], "caution": "Some of these results are doubtful; see the notes after them.", "structure": {"cell": {"a": 13.839, "b": 3.102, "c": 7.269, "beta": 110.1}, "sites": [["Ti", "4i", 0.2266, 0, 0.3288], ["Ti", "4i", 0.3326, 0, 0.02], ["Ti", "4i", 0.4424, 0, 0.6508], ["Ir", "4i", 0.1122, 0, 0.6587], ["In", "2a", 0, 0, 0]], "relaxed_in": "r²SCAN", "starting_structure": "a calculated one from the Alexandria database"}, "values": {"sites": {"Ti1": {"Vzz_1e21_V_per_m2": 2.32, "asymmetry": 0.44, "isotope": "49Ti", "quadrupole_coupling_size_MHz": 13.8, "highest_NQR_line_MHz": 2.9}, "Ti2": {"Vzz_1e21_V_per_m2": 2.81, "asymmetry": 0.05, "isotope": "49Ti", "quadrupole_coupling_size_MHz": 16.8, "highest_NQR_line_MHz": 3.59}, "Ti3": {"Vzz_1e21_V_per_m2": 1.69, "asymmetry": 0.64, "isotope": "49Ti", "quadrupole_coupling_size_MHz": 10.1, "highest_NQR_line_MHz": 2.06}, "Ir": {"Vzz_1e21_V_per_m2": 11.3, "asymmetry": 0.55, "Vzz_axis": "along b", "isotope": "191Ir", "quadrupole_coupling_size_MHz": 223, "highest_NQR_line_MHz": 117}, "In": {"Vzz_1e21_V_per_m2": -9.28, "asymmetry": 0.42, "isotope": "115In", "quadrupole_coupling_size_MHz": 173, "highest_NQR_line_MHz": 28.5}}}, "ground_state": {"method": "r²SCAN", "program": "our DFT code", "energy_above_hull_meV_per_atom": 76, "magnetic_order": "none"}, "repeats": [{"of": "a calculation of field gradients", "report": ["Electric field gradients at Ir, by VASP in r²SCAN, for the crystal at rest. Vzz is the tensor's principal value of largest size, in 10²¹ V/m², and η its asymmetry. C_Q is the size of eQVzz/h, for ¹⁹¹Ir, which has spin 3/2 and Q = +816 mb. Every atom is held where it was in our DFT code's calculation of the field gradients.", "Ir: Vzz = +10.2 along b and η = 0.48, so ¹⁹¹Ir has C_Q = 201 MHz and its NQR line at 104 MHz.", "Vzz at other sites: Ti1 +2.34, Ti2 +2.82, Ti3 +1.71, In −7.82.", "Spin–orbit coupling is left out, which can move the gradients at and beside Ir and In.", "The number of sites follows from the structure, which the repeat holds, so it isn't checked.", "In our repeats of about 150 crystals, VASP's gradients of over 10²¹ V/m² at Os to Hg differed in size from those of our DFT code by a median 19%, and were the larger four times in five."]}], "notes_on_the_results": {"notes": ["By Löwdin's projections in our DFT code, Ir's d orbitals hold 7.98 electrons, and dxy + dx²−y² − (dxz + dyz)/2 − dz² is +0.03, with z along the axis of Vzz. These counts move charge from anions to cations, so they compare only between sites with like neighbours, and to about 0.03 electron. A positive imbalance makes Vzz more positive, but uneven p orbitals, which aren't counted, often outweigh it.", "The gradient at Ir is less sure than the known error says.", "At Ti1, Ti2, Ti3 and In, a coarser mesh of k-points may change the gradient by up to a quarter, or by 0.04 × 10²¹ V/m² where it is small."]}, "run_times": {"this_property": ["Our DFT code, r²SCAN single point with electric field gradients (9 atoms, 2,700 k-points): 45 s on 16 vCPUs (Intel Xeon).", "Our DFT code, r²SCAN single point with electric field gradients on a coarser k-mesh as a check (9 atoms, 1,323 k-points): 2.2 min on 4 vCPUs (Intel Xeon).", "Our DFT code, r²SCAN single point (9 atoms, 648 k-points): 27 s on 16 vCPUs (Intel Xeon).", "Together these used 28 vCPU-minutes."]}}